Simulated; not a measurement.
{"material": "amorphous Al₇₀Mg₃₀ oxide", "nominal_atomic_percent": {"Al": 29.79, "Mg": 12.77, "O": 57.45}, "how_its_cells_were_made": "The learned potential PET-MAD-S 1.6 cooled 6 melts of about 101 atoms (starting temperature 3000 to 3600 K) at 66 to 78 K/ps, with its pressure corrected to DFT's, to 45% of their starting temperature, and then to 300 K in a few ps. VASP, in r²SCAN+rVV10 without spin, then relaxed each glass's atoms and volume at 0 K. Springs kept the hot anions from pairing. So fast a quench leaves more disorder than a real glass has, and the composition may really crystallise or unmix.", "cell": "Number 2 of 6. One cell's values scatter about the glass's.", "atoms_in_the_cell": {"Al": 30, "Mg": 13, "O": 58}, "structure": {"method": "A learned potential's quench, last relaxed in r²SCAN+rVV10 by our DFT code.", "cubic_cell_side_angstrom": 10.323, "positions_angstrom": {"Al": [[2.13, 5.72, 8.39], [7.78, 6.65, 7.43], [4.53, 6.03, 6.77], [5.43, 3.37, 8.22], [2.5, 6.82, 1.17], [5.48, 7.74, 4.37], [7.94, 1.25, 5.85], [10.05, 6.41, 2.34], [4.83, 4.24, 1.89], [7.04, 0.15, 1.02], [0.45, 3.77, 2.92], [1.13, 8.19, 3.75], [0.54, 7.72, 9.63], [2.66, 9.49, 0.04], [4.31, 1.07, 1.69], [6.93, 0.93, 8.48], [2.91, 0.35, 4.59], [1.14, 3.17, 8.59], [5.27, 8.42, 1.28], [0.51, 1.45, 6.08], [2.7, 3.07, 3.99], [7.3, 5.4, 3.32], [7.19, 4.62, 0.02], [9.2, 9.26, 7.62], [7.75, 7.55, 10.11], [5.39, 3.35, 5.03], [3.89, 0.42, 7.74], [3.13, 3.39, 6.96], [4.73, 6.11, 9.91], [8.72, 1.24, 3.12]], "Mg": [[1.81, 8.89, 6.96], [9.98, 5.08, 10.17], [10.32, 6.5, 6.42], [9.37, 1.86, 0.22], [2.56, 2.77, 0.45], [8.25, 8.45, 4.54], [8.77, 4.05, 5.01], [5.92, 0.3, 4.06], [8.68, 3.83, 7.92], [2.47, 5.95, 4.75], [9.65, 9.07, 1.22], [1.33, 0.82, 2.39], [6.28, 8.83, 7.15]], "O": [[1.53, 1.52, 4.59], [6.84, 4.23, 4.5], [1.57, 2.42, 7.1], [3.85, 6.45, 8.44], [1.43, 4.33, 4.3], [2.74, 9.77, 8.66], [5.05, 4.27, 6.74], [0.8, 2.28, 9.99], [6.1, 6.84, 6.99], [9.4, 2.81, 3.44], [3.33, 10.08, 6.16], [4.49, 2.71, 1.1], [7.73, 0.93, 10.0], [2.64, 5.17, 6.66], [4.14, 2.17, 8.01], [7.07, 1.03, 2.52], [3.67, 8.06, 0.55], [5.51, 10.27, 8.19], [5.6, 4.53, 9.55], [2.0, 9.62, 3.5], [9.44, 7.01, 0.59], [6.95, 7.02, 3.76], [8.66, 5.3, 6.6], [9.89, 9.12, 9.25], [0.21, 4.61, 8.34], [9.07, 5.48, 3.53], [9.8, 8.11, 3.09], [7.94, 0.19, 7.25], [2.68, 3.99, 8.92], [9.25, 2.42, 6.24], [9.76, 0.65, 1.8], [1.27, 8.61, 0.7], [0.26, 4.86, 1.61], [1.32, 7.49, 5.33], [3.68, 2.67, 5.43], [1.88, 2.76, 2.36], [6.02, 7.14, 0.25], [6.59, 4.79, 1.74], [8.57, 3.61, 10.15], [8.88, 7.89, 6.41], [6.28, 9.09, 5.22], [1.06, 7.24, 7.95], [7.67, 8.24, 8.48], [4.13, 1.0, 3.44], [4.95, 8.59, 2.96], [1.66, 6.79, 2.74], [4.3, 4.01, 3.55], [1.56, 6.24, 10.09], [5.31, 10.19, 0.85], [8.61, 0.25, 4.55], [2.76, 0.66, 0.96], [7.91, 5.86, 9.21], [4.24, 6.75, 5.15], [6.98, 2.64, 8.04], [3.86, 5.55, 1.09], [0.26, 10.15, 6.73], [7.64, 8.86, 1.07], [6.35, 1.8, 5.32]]}}, "density": {"method": "The volume that VASP's r²SCAN+rVV10 gave after the learned potential's quench.", "known_error": "It was 4% from the measured density (root mean square) in 45 oxide glasses and dense films.", "g_per_cm3": 3.1}, "thermal_conductivity": {"method": "Calculated by the harmonic theory of Allen and Feldman, in r²SCAN+rVV10 without spin, by our plane-wave PAW DFT code. That relaxed the cell's atoms again at its volume, to 0.003 eV/Å, and found its force constants by perturbation theory, at 500 eV and Γ. They were interpolated to 4×4×4 wavevectors, with the long-ranged forces of the Born charges. A mode's diffusivity sums its couplings to the others by the heat flux, and we gave that sum's delta function a Gaussian's standard deviation of 1.4 meV, which is four spacings of the lower half of the modes. The modes have Bose–Einstein statistics, and the structure is frozen at every temperature. Anharmonicity, the long free paths of sound waves, any electrons' heat and a film's interfaces are left out.", "known_error": "It usually reads low, and it failed its check on films. For about 55 bulk oxide glasses at room temperature, it gave a median 0.8 of the measured value, and 0.65 to 1.1 for eight in ten. About a quarter of those were measured as diffusivities, which we multiplied by our own heat capacities. For 19 oxide and nitride films the median was 0.8 too, but that range was 0.5 to 1.6, and it predicted the changes between one laboratory's films no better than assuming none. In–Zn and In–Ga–Zn oxides read 0.45 to 0.75, and no oxide of Hf or Zr could be checked. Other temperatures are nearly unchecked, and the cold values can be much lower still, as Si₃N₄'s was at 100 K.", "at_300_k_w_per_m_k": 1.53, "along_x_y_and_z_at_300_k_w_per_m_k": [1.63, 1.55, 1.41], "by_temperature_w_per_m_k": {"100 K": 0.6, "150 K": 0.948, "200 K": 1.21, "250 K": 1.4, "300 K": 1.53, "400 K": 1.7, "500 K": 1.8, "600 K": 1.86}}, "dielectric_response": {"method": "Perturbation theory in r²SCAN+rVV10 by our DFT code, on a shifted 2×2×2 mesh, with the ions' part from the harmonic modes at Γ. One soft mode can dominate that part in a cell.", "known_error": "These weren't themselves checked against measurements. In 356 oxide cells both constants were a median 2% above those of a method in VASP, whose static constant erred by about 25% against measured oxides. That one was 1.6 to 1.8 times too high for five of nine films with much La or Zr, and only 0.4 to 0.6 of the four highest measured constants, those of Nb₂O₅, SrTa₂O₆, LaLuO₃ and a bismuth borate.", "electronic_dielectric_constant": 2.81, "static_dielectric_constant": 9.32, "mean_born_charges_e": {"Al": 2.67, "Mg": 2.03, "O": -1.83}}, "run_times": ["r²SCAN+rVV10 relaxation, perturbation theory with a field and Allen–Feldman sums in our DFT code (101 atoms): 383 s on 16 vCPUs (AMD EPYC)."]}